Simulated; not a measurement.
{"title": "The residual resistivity of Rh (fcc) with Nb on sites of Rh, 12.0 for each 100 of all its sites", "composition, at.%": {"Rh": 88.0, "Nb": 12.0}, "the perfect crystal": "Rh (fcc), Fm-3m (225)", "series": ["The residual resistivity of Rh (fcc) with Nb on sites of Rh", "The residual resistivity of Rh (fcc) with defects, about 12 for each 100 of all the crystal's sites", "The residual resistivity of metals with Nb on sites of the host, about 12 for each 100 of all the crystal's sites"], "method": "The Kubo–Greenwood formula, summed by our own script on the levels and velocities of plane-wave PAW DFT in VASP 6.6.1, in r²SCAN, PBEsol and LDA, all on structures that PBEsol relaxed at 400 eV on 2×2×2 k-points. Each method has one self-consistent run on each cell, on 8 other inequivalent k-points, at 400 eV, with a Gaussian smearing of 0.1 eV and the PBE PAW datasets Nb_pv and Rh. The runs have no spin, and no moments were tried. A periodic cell conducts perfectly by itself, so each one's conductivity, as a mean over directions, was summed with an added scattering rate η of 0.1 to 0.5 eV (a Lorentzian's half width), and fitted to 1/(ρ + aη) + cη. The result is the cells' mean ρ, and the extrapolation is our own. The atoms are at rest, so it leaves out phonons, as well as grain boundaries, surfaces, spin–orbit coupling and localisation beyond the cell.", "structures found by": "Three supercells of different shapes each had 208 Rh sites. In each, 25 random Rh atoms were replaced by Nb. Each cell was shaken and relaxed on the learned potential PET-MAD, and PBEsol then relaxed its atoms and its cell. The disorder is frozen in, and wasn't annealed. We didn't calculate whether the crystal would hold so much, or would hold it in this form, so a real film may instead have other defects, clusters or a second phase.", "our tests": "We compared about 680 of our results with about 3 defects for each 100 sites, in PBEsol, with the dilute limit by another method and program, which they needn't match exactly. In hosts with ample carriers, about 530 defects with no spin gave a median of 0.99 times that limit, with four fifths between 0.78 and 1.22 times, and all between 0.3 and 2.5. Another 70 weak scatterers, whose limit is under 5 µΩ·cm, gave 0.8 to 2.3 times, and 34 that were run with spin 0.2 to 1.9. In semimetals and other hosts with few carriers, 46 gave 0.1 to 3.3 times. That leaves out the cases that we call unresolved and ten whose guests lay in another place, and no larger amount was compared. The functionals share these errors, so their spread is no bound on them.", "lab check": "This method narrowly passed its lab check on crystals. r²SCAN (or PBEsol, for three with moments) was off by a factor of 1.32 on average, where our limit for passing is 1.35, against the measured residual resistivities of 21 crystals with 2 to 26% of vacancies or solutes. It gave 0.6 to 1.3 times the measured value, but 3.5 times for one nitride whose perfect crystal is unstable. It put in the right order all ten pairs that differ only in amount, and whose measured values differ by over 20%. None had interstitials or exchanged atoms, and none was of NiAl, TiN, Ru, Mo, Rh or Ir.", "results": {"r²SCAN": {"the residual resistivity, in µΩ·cm": 33.4, "the same from each cell alone, µΩ·cm": [34.1, 34.5, 31.7], "the same from η of 0.2 to 0.6 eV, µΩ·cm": 34.0, "the same for the perfect crystal, which should give zero, µΩ·cm": 0.3, "states at the Fermi level, per eV and atom": 1.0, "the perfect crystal's states there": 1.1}, "PBEsol": {"the residual resistivity, in µΩ·cm": 32.3, "the same from each cell alone, µΩ·cm": [32.3, 33.1, 31.4], "the same from η of 0.2 to 0.6 eV, µΩ·cm": 32.9, "the same for the perfect crystal, which should give zero, µΩ·cm": 0.3, "states at the Fermi level, per eV and atom": 1.1, "the perfect crystal's states there": 1.2}, "LDA": {"the residual resistivity, in µΩ·cm": 32.0, "the same from each cell alone, µΩ·cm": [32.3, 32.9, 31.0], "the same from η of 0.2 to 0.6 eV, µΩ·cm": 32.7, "the same for the perfect crystal, which should give zero, µΩ·cm": 0.3, "states at the Fermi level, per eV and atom": 1.1, "the perfect crystal's states there": 1.2}}, "the methods' range, as % of their mean": 4, "the resistivity over the number of defects for each 100 of all the sites, µΩ·cm": {"r²SCAN": 2.8, "PBEsol": 2.7, "LDA": 2.7}, "each element's rough share of the states at the Fermi level within the atoms' spheres, in r²SCAN, %": {"Rh": 94, "Nb": 6}, "the relaxed cells, in PBEsol": {"density, g/cm³": 12.1, "the perfect crystal's density, g/cm³": 12.7, "swelling over the perfect crystal with as many sites, % by volume (unsure by 0.5 points or more)": 3.6, "the largest principal strain of any cell against the perfect crystal, at equal volumes, % (unsure by up to 2 points)": 0.1, "rms move of the atoms from their sites, Å": 0.06, "shortest and typical distance from an atom of the first element to the nearest of the second, Å": {"Nb–Nb": [2.73, 2.94], "Nb–Rh": [2.56, 2.61], "Rh–Rh": [2.61, 2.66]}}, "the first cell": {"vectors, Å": [[3.819, -9.558, 9.547], [3.818, -7.646, -11.456], [13.363, 5.734, 0.001]], "atoms, Å": [["Nb", 15.28, -13.47, -1.99], ["Nb", 19.1, -9.57, -1.89], ["Nb", 15.27, -11.29, -0.01], ["Nb", 7.72, -5.83, -9.55], ["Nb", 5.73, -9.57, -7.82], ["Nb", 11.46, -3.92, -7.57], ["Nb", 5.74, -11.53, -5.66], ["Nb", 15.24, -5.72, -1.9], ["Nb", 9.5, -13.27, 0.0], ["Nb", 5.71, -7.7, -5.73], ["Nb", 7.65, -9.54, -1.91], ["Nb", 13.38, -9.57, 3.8], ["Nb", 5.74, -5.74, -3.83], ["Nb", 9.61, -3.96, -1.98], ["Nb", 17.19, -3.81, 5.73], ["Nb", 19.06, -7.64, 3.8], ["Nb", 5.64, -3.86, -1.82], ["Nb", 7.54, -1.81, -1.97], ["Nb", 9.66, 0.12, -1.99], ["Nb", 3.81, -7.64, 0.02], ["Nb", 9.63, -1.92, 0.19], ["Nb", 9.42, -7.73, 5.72], ["Nb", 11.44, -5.73, 5.76], ["Nb", 13.47, -3.73, 5.75], ["Nb", 11.44, 3.82, 0.0], ["Rh", 17.12, -3.84, -9.55], ["Rh", 17.19, -5.75, -7.63], ["Rh", 17.14, -7.63, -5.72], ["Rh", 15.26, -11.44, -3.82], ["Rh", 17.16, -9.53, -3.81], ["Rh", 19.08, -7.64, -3.82], ["Rh", 17.12, -11.46, -1.94], ["Rh", 11.45, -5.73, -9.54], ["Rh", 13.33, -3.81, -9.53], ["Rh", 15.22, -1.94, -9.58], ["Rh", 9.53, -9.57, -7.61], ["Rh", 11.45, -7.67, -7.64], ["Rh", 13.38, -5.73, -7.62], ["Rh", 15.28, -3.85, -7.61], ["Rh", 9.54, -11.47, -5.72], ["Rh", 11.45, -9.53, -5.76], ["Rh", 13.34, -7.64, -5.72], ["Rh", 15.26, -5.78, -5.73], ["Rh", 17.15, -3.84, -5.75], ["Rh", 9.56, -13.36, -3.8], ["Rh", 11.45, -11.43, -3.86], ["Rh", 13.36, -9.56, -3.83], ["Rh", 15.25, -7.63, -3.85], ["Rh", 17.17, -5.75, -3.83], ["Rh", 9.53, -15.24, -1.88], ["Rh", 11.44, -13.4, -1.88], ["Rh", 13.35, -11.44, -1.89], ["Rh", 15.27, -9.49, -1.9], ["Rh", 17.17, -7.63, -1.89], ["Rh", 17.21, -9.52, 0.0], ["Rh", 19.13, -7.61, 0.0], ["Rh", 5.7, -7.62, -9.56], ["Rh", 9.57, -3.79, -9.57], ["Rh", 7.64, -7.69, -7.61], ["Rh", 9.57, -5.75, -7.64], ["Rh", 13.36, -1.92, -7.65], ["Rh", 15.26, 0.05, -7.66], ["Rh", 7.61, -9.59, -5.71], ["Rh", 9.56, -7.66, -5.75], ["Rh", 11.46, -5.77, -5.72], ["Rh", 13.43, -3.85, -5.75], ["Rh", 15.28, -1.87, -5.74], ["Rh", 7.66, -11.48, -3.81], ["Rh", 9.58, -9.55, -3.83], ["Rh", 11.46, -7.67, -3.78], ["Rh", 13.36, -5.74, -3.82], ["Rh", 15.26, -3.84, -3.79], ["Rh", 7.63, -13.33, -1.91], ["Rh", 9.62, -11.44, -1.92], ["Rh", 11.42, -9.54, -1.9], ["Rh", 13.38, -7.67, -1.91], ["Rh", 17.18, -3.83, -1.92], ["Rh", 7.64, -15.3, 0.01], ["Rh", 11.49, -11.46, 0.0], ["Rh", 13.35, -9.52, 0.03], ["Rh", 15.24, -7.64, -0.01], ["Rh", 17.18, -5.73, 0.01], ["Rh", 13.34, -11.5, 1.9], ["Rh", 15.28, -9.56, 1.96], ["Rh", 17.19, -7.63, 1.89], ["Rh", 3.79, -7.65, -7.65], ["Rh", 5.74, -5.73, -7.64], ["Rh", 7.64, -3.84, -7.63], ["Rh", 7.64, -5.74, -5.78], ["Rh", 9.58, -3.81, -5.73], ["Rh", 11.48, -1.94, -5.73], ["Rh", 13.38, 0.0, -5.76], ["Rh", 5.69, -9.55, -3.81], ["Rh", 7.69, -7.65, -3.86], ["Rh", 9.55, -5.75, -3.85], ["Rh", 11.48, -3.82, -3.84], ["Rh", 13.38, -1.93, -3.86], ["Rh", 15.26, -0.02, -3.82], ["Rh", 5.71, -11.47, -1.89], ["Rh", 9.57, -7.66, -1.89], ["Rh", 11.49, -5.73, -1.91], ["Rh", 13.36, -3.85, -1.91], ["Rh", 15.23, -1.97, -1.88], ["Rh", 7.63, -11.46, 0.0], ["Rh", 9.52, -9.56, 0.0], ["Rh", 11.44, -7.62, 0.02], ["Rh", 13.36, -5.76, 0.0], ["Rh", 15.25, -3.83, 0.04], ["Rh", 7.63, -13.39, 1.93], ["Rh", 9.56, -11.46, 1.89], ["Rh", 11.47, -9.55, 1.92], ["Rh", 13.39, -7.64, 1.91], ["Rh", 15.3, -5.74, 1.89], ["Rh", 17.18, -3.82, 1.92], ["Rh", 15.29, -7.61, 3.84], ["Rh", 17.18, -5.74, 3.82], ["Rh", 3.8, -5.75, -5.73], ["Rh", 5.7, -3.84, -5.76], ["Rh", 7.61, -1.91, -5.7], ["Rh", 3.79, -7.65, -3.8], ["Rh", 7.61, -3.81, -3.82], ["Rh", 9.58, -1.93, -3.8], ["Rh", 11.52, -0.02, -3.83], ["Rh", 13.4, 1.9, -3.82], ["Rh", 5.72, -7.63, -1.91], ["Rh", 7.63, -5.77, -1.88], ["Rh", 11.42, -1.9, -1.9], ["Rh", 13.4, 0.0, -1.89], ["Rh", 5.7, -9.55, 0.01], ["Rh", 7.62, -7.64, 0.01], ["Rh", 9.56, -5.74, 0.03], ["Rh", 11.47, -3.83, 0.02], ["Rh", 13.36, -1.93, 0.01], ["Rh", 15.25, -0.06, 0.0], ["Rh", 5.74, -11.43, 1.94], ["Rh", 7.66, -9.55, 1.89], ["Rh", 9.54, -7.66, 1.94], ["Rh", 11.43, -5.73, 1.95], ["Rh", 13.36, -3.84, 1.92], ["Rh", 15.27, -1.91, 1.92], ["Rh", 7.61, -11.46, 3.79], ["Rh", 9.54, -9.52, 3.79], ["Rh", 11.44, -7.59, 3.78], ["Rh", 13.37, -5.7, 3.8], ["Rh", 15.26, -3.78, 3.79], ["Rh", 13.37, -7.65, 5.69], ["Rh", 15.31, -5.75, 5.7], ["Rh", 3.84, -3.8, -3.84], ["Rh", 5.7, -1.9, -3.84], ["Rh", 7.64, -0.01, -3.88], ["Rh", 3.78, -5.72, -1.92], ["Rh", 11.5, 1.92, -1.91], ["Rh", 13.41, 3.83, -1.89], ["Rh", 5.73, -5.75, 0.02], ["Rh", 7.71, -3.79, -0.04], ["Rh", 11.5, -0.02, 0.01], ["Rh", 13.38, 1.93, 0.02], ["Rh", 5.7, -7.67, 1.91], ["Rh", 7.62, -5.73, 1.92], ["Rh", 9.55, -3.83, 1.92], ["Rh", 11.51, -1.9, 1.93], ["Rh", 13.39, 0.01, 1.92], ["Rh", 5.72, -9.57, 3.8], ["Rh", 7.63, -7.65, 3.81], ["Rh", 9.53, -5.74, 3.87], ["Rh", 11.46, -3.83, 3.83], ["Rh", 13.37, -1.9, 3.87], ["Rh", 15.28, 0.01, 3.82], ["Rh", 5.72, -11.47, 5.73], ["Rh", 7.6, -9.57, 5.73], ["Rh", 15.3, -1.86, 5.74], ["Rh", 11.44, -7.7, 7.62], ["Rh", 13.39, -5.76, 7.63], ["Rh", 15.31, -3.82, 7.63], ["Rh", 1.9, -3.84, -1.9], ["Rh", 3.79, -1.94, -1.92], ["Rh", 5.67, -0.01, -1.88], ["Rh", 3.79, -3.84, 0.03], ["Rh", 5.76, -1.96, 0.0], ["Rh", 7.65, -0.07, -0.01], ["Rh", 9.56, 1.87, 0.06], ["Rh", 3.81, -5.71, 1.9], ["Rh", 5.73, -3.82, 1.91], ["Rh", 7.64, -1.94, 1.91], ["Rh", 9.55, 0.0, 1.93], ["Rh", 11.45, 1.88, 1.92], ["Rh", 3.83, -7.63, 3.81], ["Rh", 5.75, -5.75, 3.8], ["Rh", 7.62, -3.84, 3.8], ["Rh", 9.53, -1.92, 3.81], ["Rh", 11.46, -0.07, 3.84], ["Rh", 5.76, -7.67, 5.71], ["Rh", 7.63, -5.7, 5.71], ["Rh", 9.53, -3.82, 5.72], ["Rh", 11.41, -1.95, 5.69], ["Rh", 5.71, -9.53, 7.66], ["Rh", 7.59, -7.61, 7.66], ["Rh", 9.51, -5.7, 7.61], ["Rh", 1.93, -1.93, 0.0], ["Rh", 3.8, -0.02, 0.01], ["Rh", 5.7, 1.91, -0.05], ["Rh", 1.88, -3.85, 1.93], ["Rh", 3.83, -1.92, 1.92], ["Rh", 5.74, -0.01, 1.91], ["Rh", 3.82, -3.8, 3.85], ["Rh", 3.87, -5.73, 5.71], ["Rh", 3.84, -7.61, 7.63], ["Rh", 3.84, -7.63, -11.45]]}, "run_times": ["relaxations with the learned potential PET-MAD, and not DFT, 4 runs (208 atoms): 33 to 39 s each on 4 vCPUs (AMD EPYC, Intel Xeon).", "PBEsol relaxation, in VASP, 4 runs (208 atoms): 1,520 to 2,980 s each on 32 vCPUs (AMD EPYC, Intel Xeon).", "r²SCAN single point with optical matrix elements, in VASP, 6 runs (208 atoms): 2,583 to 25,322 s each on 32 vCPUs (AMD EPYC).", "PBEsol single point with optical matrix elements, in VASP, 6 runs (208 atoms): 1,540 to 7,156 s each on 32 vCPUs (AMD EPYC, Intel Xeon).", "LDA single point with optical matrix elements, in VASP, 6 runs (208 atoms): 1,987 to 11,442 s each on 32 vCPUs (AMD EPYC)."]}